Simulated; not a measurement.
{"formula": "RbPb2Br5", "space_group": "I4/mcm", "property": "the gap in a hybrid whose share of exact exchange follows the crystal's screening", "method": {"name": "a dielectric-dependent hybrid, starting from the crystal as relaxed in r²SCAN+rVV10", "program": "dft", "run_in": "DD-r²SCANH with spin–orbit coupling", "in_general": "DD-r²SCANH is r²SCAN with a share 1/ε∞ of exact exchange at every range. Elements beyond Ni bring spin–orbit coupling, except beside some lanthanides. Zero-point motion, narrowing wide gaps by up to 1 eV, is omitted. Allowing for both, over 39 solids (Riemelmoser et al., 2026, Nat. Commun. 17, 8323) its mean error was 0.1 eV for gaps under 4.5 eV and 0.4 above. HSE06 rivals it only below 2 eV. The DFT code gives the permittivity and the levels, and our own scripts find the band edges among them.", "caveats": ["This hybrid has no fitted number, but its authors chose r²SCAN as its base by agreement with measured band gaps, and this crystal may have been among those compared."]}, "values": {"band_gap_by_DD-r²SCANH_in_eV": 3.97, "excess_of_the_least_direct_gap_over_the_band_gap_by_DD-r²SCANH_in_eV": 0.13, "electronic_permittivity_by_r²SCAN": 4.54}, "structure": {"cell": {"a": 8.394, "c": 14.41}, "sites": [["Rb", "4a", 0, 0, 0.25], ["Pb", "8h", 0.1633, 0.6633, 0], ["Br", "4c", 0, 0, 0], ["Br", "16l", 0.1549, 0.6549, 0.3629]], "relaxed_in": "r²SCAN+rVV10", "starting_structure": "a measured one from the Crystallography Open Database"}, "notes_on_the_results": {"notes": ["The DFT code calculated the crystal as relaxed in r²SCAN+rVV10, with no atom moved, in the dielectric-dependent hybrid DD-r²SCANH, which here is r²SCAN with 22.0% exact exchange at every range.", "That share is the inverse of the electronic permittivity, which by perturbation theory in r²SCAN is 4.54, the mean of the principal values 3.82, 4.89 and 4.89.", "Band gap in DD-r²SCANH, with spin–orbit coupling: 3.97 eV, indirect, from a point near k = (0.56, 0, 0.03) to the zone-boundary point k = (0, 0, 1). The least direct gap is 4.11 eV, at the zone-boundary point k = (0, 0, 1). Without the coupling the band gap is 4.61 eV. The change that the coupling makes was found on a coarser k-mesh. Here k is in the reciprocal axes of the conventional cell."]}, "run_times": {"this_calculation": ["r²SCAN DFPT permittivity and Born charges with their ground state (16 atoms, 16 k-points, further k-points of its own for the field's response): 14 s on 16 vCPUs (Intel Xeon).", "r²SCAN-based global hybrid single point with band energies, 2 runs (16 atoms): 49 s (2×2×2 k-mesh, bands at 2 k-points) and 3.4 min (16 k-points, bands at 3 k-points) on 16 vCPUs (Intel Xeon).", "r²SCAN+SOC single point with band energies (16 atoms, 16 k-points, with a search for the band edges over many further k-points): 35 s on 16 vCPUs (AMD EPYC).", "r²SCAN-based global hybrid+SOC single point with band energies (16 atoms, 2×2×2 k-mesh, bands at 1 k-point): 3.8 min on 32 vCPUs (AMD EPYC).", "Together these used 3.3 vCPU-hours."]}}